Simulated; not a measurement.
{"formula": "Ba2AsP", "space_group": "Cm", "property": "orbital make-up of the electronic states", "method": {"name": "r²SCAN+rVV10, with Löwdin's projections of the states", "program": "our DFT code", "known_error": "In our tests on 61 crystals, our DFT code and VASP agreed within 0.05 eV on a centre and 1 point on a share nine times in ten, but another choice of orbitals often changes a share by 10 to 60% of itself, and typically moves a centre by 0.1 eV, or by 0.3 for an early metal's d and 0.7 for a metal's p."}, "notes": ["Our DFT code projects the states on free atoms' orbitals, made orthogonal by Löwdin's method, and our own script averages over energy, so counts and shares are approximate.", "A shell's centre is the mean energy of the middle 80% of its filled states, over all its element's atoms, and its marks are the means around their 10% and 90% points. Its count includes its share of the bonds, so a formally empty shell has one too.", "Energies are from the valence-band top, and states are counted down to −17 eV. A shell may have gaps between its marks, so its centre is a mean and needn't be a level. Weight in a distant band can pull a mark far out, and the centre too.", "The shares of the highest filled and the lowest empty state are means over any states that are degenerate with them. Those within 0.3 eV can differ, since a flatter band nearby can outweigh that state.", "The rest of the states lies in shells that aren't named, such as most elements' outer s, or in no orbital, as between the atoms. Most metals' empty p shells aren't projected on, so their neighbours' counts and shares take in part of that weight.", "The empty d shell of Ba is projected on for the shares, and not for the counts.", "The d shell of Ba is wide enough to take in part of the neighbours' states, so its weight in the filled states can be too high.", "These states are calculated without spin–orbit coupling, which would split Ba 5p."], "caution": "The crystal's structure or ground state is in some doubt; see the notes after the results.", "values": {"filled_shells": {"Ba 5p": {"electrons_per_atom": 6.0, "centre_eV": -13.98, "lower_mark_eV": -14.7, "upper_mark_eV": -13.0}, "As 4s": {"electrons_per_atom": 1.7, "centre_eV": -10.43, "lower_mark_eV": -13.1, "upper_mark_eV": -8.2}, "As 4p": {"electrons_per_atom": 4.5, "centre_eV": -2.49, "lower_mark_eV": -5.8, "upper_mark_eV": -0.9}, "P 3p": {"electrons_per_atom": 4.5, "centre_eV": -2.46, "lower_mark_eV": -5.3, "upper_mark_eV": -0.9}}, "shares_within_0.3_eV_of_the_valence_band_top_percent": {"As 4p": 43, "P 3p": 42, "Ba 5d": 10, "the rest": 4}, "shares_within_0.3_eV_of_the_conduction_band_bottom_percent": {"Ba 5d": 70, "As 4p": 8, "P 3p": 8, "As 4s": 2, "the rest": 12}, "shares_of_the_highest_filled_state_percent": {"As 4p": 49, "P 3p": 46, "the rest": 4}, "shares_of_the_lowest_empty_state_percent": {"Ba 5d": 89, "P 3p": 3, "As 4p": 2, "As 4s": 1, "the rest": 6}}, "structure": {"cell": {"a": 11.347, "b": 4.523, "c": 5.01, "beta": 98.75}, "sites": [["Ba", "2a", 0, 0, 0], ["Ba", "2a", 0.2546, 0, 0.4571], ["As", "2a", 0.543, 0, 0.5574], ["P", "2a", 0.7149, 0, 0.8945]], "relaxed_in": "r²SCAN+rVV10", "starting_structure": "a calculated one from the Alexandria database"}, "ground_state": {"method": "r²SCAN+rVV10", "program": "our DFT code", "energy_above_hull_meV_per_atom": 64, "magnetic_order": "none"}, "notes_on_the_results": {"notes": ["The highest energy at which Ba 5p holds most of the states is −13.30 eV, and the next band begins 1.30 eV above that.", "The remaining notes are on the crystal's structure and ground state.", "In r²SCAN+rVV10, a gap as narrow as this crystal's is often half the real one, or less."]}, "run_times": {"this_property": ["Our DFT code, r²SCAN+rVV10 single point with density of states, 2 runs (4 atoms, 294 k-points, 1,859-point k-mesh for the density of states): 27 to 28 s each on 16 vCPUs (AMD EPYC).", "Of these, the runs added for the analysis of the shells (methods run: r²SCAN+rVV10) used 7.5 vCPU-minutes.", "Of these, the runs added for the analysis of the band edges (methods run: r²SCAN+rVV10) used 7.2 vCPU-minutes.", "A calculation may also rest on runs that weren't added for it."]}}